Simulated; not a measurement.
{"formula": "Sr2U(SeH)Se4", "space_group": "Cmc2_1", "property": "magnetic ground state among collinear orders", "method": {"name": "r²SCAN+rVV10", "program": "dft", "known_error": "On compounds of Ce, Yb and the actinides in our tests, it told rightly whether a magnet has a net moment or is an antiferromagnet in 29 of 41, and gave moments to 30 of 43 that have no magnetic order. Its competing phases and elements may have used any of our builds. Put on one zero, their energies agreed within 0.13 meV per atom in nine of ten, but about one magnetic run in fifty ended in another state."}, "notes": ["The moments are spins alone, and a site's is that within a sphere whose radius is about 0.4 of its atom's shortest bond.", "A label such as Se1 counts that element's sites, in the structure's order.", "The values with spin–orbit coupling rest on a further run, with no atom moved and the spins started along c. All the others leave it out. A small change in an actinide's spin doesn't show that the coupling matters little.", "A partly filled 5f shell has several states in r²SCAN, and a calculation can end in one that is up to 0.1 eV per atom above the lowest, with another gap and another ranking of the magnetic orders.", "The moments on uranium are the spins alone, without the orbital moment, which opposes the spin and is usually as large or larger. The real moments on uranium, and their order, may be quite different, or they may vanish.", "r²SCAN puts the filled 5f levels of uranium too high and the empty ones too low, so the real gap may be much wider than r²SCAN's.", "With spin–orbit coupling a gap in r²SCAN+rVV10 is usually too narrow, so it needn't be nearer the real one than the gap without."], "caution": "Some of these results are doubtful; see the notes after them.", "structure": {"cell": {"a": 4.248, "b": 17.726, "c": 12.424}, "sites": [["Sr", "4a", 0, 0.1089, 0], ["Sr", "4a", 0, 0.1247, 0.3635], ["U", "4a", 0, 0.1973, 0.6687], ["H", "4a", 0, 0.4737, 0.2941], ["Se", "4a", 0, 0.0536, 0.637], ["Se", "4a", 0, 0.2899, 0.0202], ["Se", "4a", 0, 0.3059, 0.3172], ["Se", "4a", 0, 0.353, 0.6779], ["Se", "4a", 0, 0.4982, 0.9061]], "relaxed_in": "r²SCAN+rVV10", "starting_structure": "a calculated one from the Alexandria database"}, "values": {"magnetic_order": "antiferromagnetic", "kind_of_order_is_decided_in_this_method": true, "net_moment_μB_per_formula_unit": 0.0, "site_moments_μB": {"U": [1.32, -1.32], "Se1": [0.11, -0.11], "Se4": [0.06, -0.06]}, "with_spin_orbit": {"sizes_of_spin_moments_μB": {"U": 1.18}}, "without_it_on_the_same_k_points": {"sizes_of_spin_moments_μB": {"U": 1.32}}, "list_of_orders": [{"order": "the ground state's order (spins opposed in all of the U–U pairs at 4.25 Å, half at 6.83 Å and half at 9.11 Å)", "energy_meV_per_magnetic_atom": -10.5}, {"order": "spins opposed in none of the U–U pairs at 4.25 Å, all at 6.83 Å and all at 9.11 Å", "energy_meV_per_magnetic_atom": -5.9}, {"order": "spins opposed in none of the U–U pairs at 4.25 Å, half at 6.83 Å and all at 9.11 Å", "energy_meV_per_magnetic_atom": -4.5}, {"order": "spins opposed in none of the U–U pairs at 4.25 Å, none at 6.83 Å and all at 9.11 Å", "energy_meV_per_magnetic_atom": -3.7}, {"order": "parallel spins", "energy_meV_per_magnetic_atom": 0}]}, "ground_state": {"method": "r²SCAN+rVV10", "program": "dft", "energy_above_hull_meV_per_atom": 42}, "notes_on_the_results": {"notes": ["By their coarse meshes of k-points, the list's energies can be several meV off.", "Spins are opposed in all of the U–U pairs at 4.25 Å. The spins form (110) layers 1.6 to 2.5 Å apart, two up and two down.", "This is the lowest state found from eight collinear starts. The list's distances and energies, per U, are from rougher runs with fewer k-points, on the structure relaxed from parallel spins. With the full k-points, and relaxed only where that promised a gain, this state lies 9.7 meV per U below parallel spins. Relaxing this order promised next to no gain, so its structure is the one to which the parallel start relaxed. The list leaves out further states, from −3.5 up.", "The ground state's band edges weren't searched for again with spin–orbit coupling, so its gap with that may be too wide."]}}